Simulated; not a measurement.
{"formula": "Ba2NbN3", "space_group": "C2/c", "property": "orbital make-up of the electronic states", "method": {"name": "r²SCAN, with Löwdin's projections of the states", "program": "our DFT code", "known_error": "In our tests on 61 crystals, our DFT code and VASP agreed within 0.05 eV on a centre and 1 point on a share nine times in ten, but another choice of orbitals often changes a share by 10 to 60% of itself, and typically moves a centre by 0.1 eV, or by 0.3 for an early metal's d and 0.7 for a metal's p."}, "notes": ["Our DFT code projects the states on free atoms' orbitals, made orthogonal by Löwdin's method, and our own script averages over energy, so counts and shares are approximate.", "A shell's centre is the mean energy of the middle 80% of its filled states, over all its element's atoms, and its marks are the means around their 10% and 90% points. Its count includes its share of the bonds, so a formally empty shell has one too.", "What a shell has below the lowest energy that is counted, as in the 2s bands of N, O and F, is left out, so its count can be short.", "Energies are from the valence-band top, and states are counted down to −12 eV, or −17 for Ba 5p. A shell may have gaps between its marks, so its centre is a mean and needn't be a level. Weight in a distant band can pull a mark far out, and the centre too.", "The shares of the highest filled and the lowest empty state are means over any states that are degenerate with them. Those within 0.3 eV can differ, since a flatter band nearby can outweigh that state.", "The rest of the states lies in shells that aren't named, such as most elements' outer s, or in no orbital, as between the atoms. Most metals' empty p shells aren't projected on, so their neighbours' counts and shares take in part of that weight.", "The empty d shell of Ba is projected on for the shares, and not for the counts.", "The d shell of Ba is wide enough to take in part of the neighbours' states, so its weight in the filled states can be too high.", "These states are calculated without spin–orbit coupling, which would split Ba 5p.", "The remaining notes are on the crystal's structure and ground state.", "The gap in r²SCAN is typically 20 to 30% too narrow, by our tests."], "structure": {"cell": {"a": 6.174, "b": 11.815, "c": 13.278, "beta": 91.49}, "sites": [["Ba", "8f", 0.2426, 0.1138, 0.4237], ["Ba", "8f", 0.2464, 0.1986, 0.8569], ["Nb", "8f", 0.2386, 0.498, 0.3338], ["N", "4e", 0, 0.0063, 0.25], ["N", "4e", 0, 0.567, 0.25], ["N", "8f", 0.1852, 0.3435, 0.3707], ["N", "8f", 0.223, 0.0895, 0.0495]], "relaxed_in": "r²SCAN", "starting_structure": "a calculated one from the Materials Project"}, "values": {"filled_shells": {"Ba 5p": {"electrons_per_atom": 5.9, "centre_eV": -11.94, "lower_mark_eV": -13.3, "upper_mark_eV": -10.9}, "Nb 4d": {"electrons_per_atom": 3.3, "centre_eV": -2.51, "lower_mark_eV": -6.0, "upper_mark_eV": -1.3}, "N 2p": {"electrons_per_atom": 4.4, "centre_eV": -1.44, "lower_mark_eV": -3.1, "upper_mark_eV": -0.3}}, "shares_within_0.3_eV_of_the_valence_band_top_percent": {"N 2p": 84, "Ba 5d": 9, "Nb 4d": 1, "the rest": 5}, "shares_within_0.3_eV_of_the_conduction_band_bottom_percent": {"Ba 5d": 66, "Nb 4d": 21, "N 2p": 9, "the rest": 4}, "shares_of_the_highest_filled_state_percent": {"N 2p": 92, "Ba 5d": 3, "Nb 4d": 1, "the rest": 5}, "shares_of_the_lowest_empty_state_percent": {"Ba 5d": 75, "Nb 4d": 16, "N 2p": 6, "the rest": 3}}, "ground_state": {"method": "r²SCAN", "program": "our DFT code", "energy_above_hull_meV_per_atom": 0, "magnetic_order": "none"}, "notes_on_the_results": {"notes": ["The highest energy at which Ba 5p holds most of the states is −10.61 eV, and the next band begins 7.25 eV above that."]}, "run_times": {"this_property": ["Our DFT code, r²SCAN single point with density of states, 2 runs (24 atoms, 75 k-points, 500-point k-mesh for the density of states): 43 to 60 s each on 16 vCPUs (AMD EPYC).", "Of these, the runs added for the analysis of the shells (methods run: r²SCAN) used 11 vCPU-minutes.", "Of these, the runs added for the analysis of the band edges (methods run: r²SCAN) used 16 vCPU-minutes.", "A calculation may also rest on runs that weren't added for it."]}}